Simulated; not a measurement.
{"formula": "Mg2Ir6B", "space_group": "Fm-3m", "property": "optical response and colour of a metal", "method": {"name": "r²SCAN", "program": "dft", "known_error": "In our tests on 21 metals, its reflectance near 633 nm missed the measured one by 4 percentage points in the median, but by 19 to 28 in copper, TiN and AuAl₂, and in an earlier test by 38 in VN."}, "notes": ["The spectrum is that of independent particles, without local fields or spin–orbit coupling. The free electrons' damping isn't calculated, but taken as 0.1 eV. The transitions between bands are smeared by 0.1 eV, and their lifetimes, which would smooth peaks and dips, are left out.", "A reflectance is a flat surface's at normal incidence, and the colour is that of its mirror reflection in daylight. They and ε are means over polarisations. The film is free-standing and has that mean ε, and the sunlight is AM1.5G. The sphere is far smaller than the wavelength, and a value for a range is a mean over photon energy.", "The lowest plasmon is taken as the first energy at which ε₁ rises through zero with an ε₂ under 2, or under 5 if that zero is sharp. The strongest peak of energy loss can lie far higher. Over 8 eV ε₁ often grazes zero, so the plasmon can be many eV wide, and another zero could have counted. Its energy hasn't been tested against measurement."], "structure": {"cell": {"a": 7.948}, "sites": [["Mg", "8c", 0.25, 0.25, 0.25], ["Ir", "24e", 0.2603, 0, 0], ["B", "4a", 0, 0, 0]], "relaxed_in": "r²SCAN", "starting_structure": "a calculated one from the Alexandria database"}, "values": {"unscreened_plasma_energy_of_free_electrons_eV": 4.61, "lowest_plasmon_eV": 17.11, "interband_onset_eV": null, "reflectance_percent": {"450 nm": 51, "550 nm": 66, "633 nm": 64, "650 nm": 64}, "permittivity_at_633_nm": {"ε1": -8.2, "ε2": 25}, "interband_ε2": {"0.5 eV": 130, "0.75 eV": 79, "1 eV": 49, "1.25 eV": 33, "1.5 eV": 20, "2 eV": 24, "3 eV": 13, "5 eV": 8.6}, "plasmonic_quality_−ε1/ε2_at_633_nm": 0.33, "colour_CIELAB": {"L*": 84, "a*": -4, "b*": 10, "C*": 11}, "sunlight_absorbed_by_an_opaque_piece_percent": 33, "daylight_through_a_10_nm_film_percent": 21, "absorption_of_a_small_sphere_in_water_um2_per_um3": {"400 to 700 nm": 16, "700 to 1350 nm": 4.2}, "mean_interband_ε2_from_800_to_2500_nm": 57}, "ground_state": {"method": "r²SCAN", "program": "dft", "energy_above_hull_meV_per_atom": 43, "magnetic_order": "none"}, "notes_on_the_results": {"notes": ["The mean ε₁ first rises through zero at 7.62 eV, but with an ε₂ of 4.5 that is too damped to count as a plasmon. With such a loss a zero counts only if its width is under a fifth of its energy, and this one's width is 4.81 eV. The lowest zero that is sharp, or has little loss, is the plasmon at 17.11 eV.", "The mean ε₂ of the transitions between bands is already over 1 at 0.3 eV, the lowest energy that is looked at, so no onset is given. A clear window, in which it stays under 1 just above the plasmon, is looked for only where the plasmon lies under 5 eV.", "The absorption of a small sphere of it in water has no strong, clear peak between 0.5 and 5 eV, but rises to 55 μm² per μm³ by 5 eV. The sphere's plasmon needs ε₁ near −3.5 and a small ε₂."]}, "run_times": {"this_property": ["r²SCAN single point with independent-particle optics (9 atoms, 8×8×8 k-mesh, 134 bands, k·p interpolation between the k-points): 46 s on 4 vCPUs (AMD EPYC)."]}}